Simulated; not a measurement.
{"formula": "Sr2Au3SnGe4", "space_group": "P-4m2", "property": "optical response and colour of a metal", "method": {"name": "r²SCAN", "program": "dft", "known_error": "In our tests on 21 metals, its reflectance near 633 nm missed the measured one by 4 percentage points in the median, but by 19 to 28 in copper, TiN and AuAl₂, and in an earlier test by 38 in VN."}, "notes": ["The spectrum is that of independent particles, without local fields or spin–orbit coupling. The free electrons' damping isn't calculated, but taken as 0.1 eV. The transitions between bands are smeared by 0.1 eV, and their lifetimes, which would smooth peaks and dips, are left out.", "A reflectance is a flat surface's at normal incidence, and the colour is that of its mirror reflection in daylight. They and ε are means over polarisations. The film is free-standing and has that mean ε, and the sunlight is AM1.5G. The sphere is far smaller than the wavelength, and a value for a range is a mean over photon energy. The dip is the lowest clear local minimum from 390 to 750 nm, and its place is only rough.", "r²SCAN puts the filled d bands of Au too high, so any transitions from them begin too low, in a true metal by some tenths of an eV.", "The lowest plasmon is taken as the first energy at which ε₁ rises through zero with an ε₂ under 2, or under 5 if that zero is sharp. The strongest peak of energy loss can lie far higher. Over 8 eV ε₁ often grazes zero, so the plasmon can be many eV wide, and another zero could have counted. Its energy hasn't been tested against measurement."], "values": {"unscreened_plasma_energy_of_free_electrons_eV": 3.49, "least_unscreened_plasma_energy_over_polarisations_eV": 2.21, "polarisation_of_plasmon_and_onset": "across c", "lowest_plasmon_eV": 12.82, "interband_onset_eV": null, "reflectance_percent": {"450 nm": 49, "550 nm": 56, "633 nm": 54, "650 nm": 54}, "permittivity_at_633_nm": {"ε1": 1.5, "ε2": 19}, "dip_in_reflectance": {"wavelength_nm": 440, "reflectance_percent": 49}, "interband_ε2": {"0.5 eV": 113, "0.75 eV": 62, "1 eV": 30, "1.25 eV": 22, "1.5 eV": 16, "2 eV": 19, "3 eV": 14, "5 eV": 5.7}, "colour_CIELAB": {"L*": 79, "a*": -3, "b*": 5, "C*": 6}, "sunlight_absorbed_by_an_opaque_piece_percent": 39, "daylight_through_a_10_nm_film_percent": 25, "width_of_hyperbolic_range_eV": 0.0, "absorption_of_a_small_sphere_in_water_um2_per_um3": {"400 to 700 nm": 17, "700 to 1350 nm": 5.8}, "mean_interband_ε2_from_800_to_2500_nm": 43}, "structure": {"cell": {"a": 4.552, "c": 10.855}, "sites": [["Sr", "2g", 0, 0.5, 0.2622], ["Au", "1a", 0, 0, 0], ["Au", "2g", 0, 0.5, 0.6238], ["Sn", "1b", 0.5, 0.5, 0], ["Ge", "1c", 0.5, 0.5, 0.5], ["Ge", "1d", 0, 0, 0.5], ["Ge", "2g", 0, 0.5, 0.8564]], "relaxed_in": "r²SCAN", "starting_structure": "a calculated one from the Alexandria database"}, "ground_state": {"method": "r²SCAN", "program": "dft", "energy_above_hull_meV_per_atom": 60, "magnetic_order": "none"}, "notes_on_the_results": {"notes": ["The free electrons' plasma energy is 3.49 eV (4.0 across c and 2.2 along c). The plasmon is given for light polarised across c, where the crystal conducts best. With the transitions between bands, the lowest plasmon lies at 12.82 eV, where that polarisation's ε₁ rises through zero and ε₂, with the free electrons' part, is 0.76.", "Up to 8 eV, the mean ε₂ of the transitions between bands has a local peak of 19 at 2.1 eV. For light polarised across c, the ε₂ of the transitions between bands is already over 1 at 0.3 eV, the lowest energy that is looked at, so no onset is given. A clear window, in which it stays under 1 just above the plasmon, is looked for only where the plasmon lies under 5 eV.", "At 633 nm, by axis, ε is −3.7 + 16i across c and 12 + 24i along c. Depending on the polarisation, it reflects 55% across c and 52% along c, a contrast of 3 points.", "The absorption of a small sphere of it in water has no strong, clear peak between 0.5 and 5 eV, but rises to 95 μm² per μm³ by 5 eV. The sphere's plasmon needs ε₁ near −3.5 and a small ε₂.", "From 1.27 eV to 2.62 eV, ε₁ is negative for one polarisation and positive for another, and that is the widest of several such stretches. But to count as hyperbolic it has to be larger in size than ε₂ in both, and no such range is 0.05 eV wide. Within that stretch it comes nearest at 1.61 eV, where ε is −11 + 15i across c and 9.4 + 13i along c."]}, "run_times": {"this_property": ["r²SCAN single point with independent-particle optics (10 atoms, 256 k-points, 128-point k-mesh for the optics, 148 bands, k·p interpolation between the k-points): 1.9 min on 4 vCPUs (AMD EPYC)."]}}